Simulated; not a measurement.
{"formula": "MgNiSn3", "space_group": "Cmmm", "property": "Bader charges", "method": {"name": "r²SCAN, with Bader's analysis of the density", "program": "our DFT code", "known_error": "In our tests on over 100 crystals, our DFT code's and VASP's mean charges of an element differed by 0.01 e in the median, and by about 0.3 e at most, in perchlorates, where our DFT code's match a calculation with all the electrons."}, "notes": ["Sites are numbered by element in the order of the structure's list, and are given only where an element's atoms differ by 0.05 e or more.", "A Bader charge is not an oxidation state: in a salt it's usually smaller, and in an alloy it also counts how the atoms share the space.", "Our own script averages the atoms' charges, and gives any maximum of the density on a bond between two like atoms of a non-metal or metalloid to those atoms.", "Electrons between the atoms, as in an electride, count as an atom's unless the density has a maximum there.", "The values leave out spin–orbit coupling.", "The remaining notes are on the crystal's structure and ground state.", "r²SCAN puts grey tin, the reference for Sn, about 0.1 eV per atom too far below white tin, the metal (against the real difference in Mehl et al., arXiv:2010.07168). So a metal's formation energy can be about 0.1 eV too high for each Sn atom, as our fit to measured intermetallics also finds, with a wide scatter. That changes its energy above the hull only where elemental Sn is a competing phase."], "values": {"mean_charges_e": {"Mg": 1.52, "Ni": -0.72, "Sn": -0.27}, "charges_of_unlike_sites_e": {"Sn1": -0.06, "Sn2": -0.08, "Sn3": -0.66}, "mean_basin_volumes_Å3": {"Mg": 9.2, "Ni": 18.4, "Sn": 29.4}}, "structure": {"cell": {"a": 4.366, "b": 24.291, "c": 4.364}, "sites": [["Mg", "4i", 0, 0.16, 0], ["Ni", "4j", 0, 0.3872, 0.5], ["Sn", "4i", 0, 0.4404, 0], ["Sn", "4j", 0, 0.0601, 0.5], ["Sn", "4j", 0, 0.2868, 0.5]], "relaxed_in": "r²SCAN", "starting_structure": "a guess, made by putting other elements into a known structure and scaling its cell"}, "ground_state": {"method": "r²SCAN", "program": "our DFT code", "energy_above_hull_meV_per_atom": 171, "magnetic_order": "none"}, "run_times": {"this_property": ["Our DFT code, r²SCAN single point with Bader charges (10 atoms, 495 k-points): 12 s on 16 vCPUs (AMD EPYC)."]}}